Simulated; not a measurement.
{"formula": "AgGaSe2", "space_group": "I-42d", "property": "the elastic constants, and the bulk, shear and Young's moduli, in a hybrid", "method": {"name": "small strains in a hybrid, starting from the crystal as relaxed in r²SCAN0", "program": "dft", "run_in": "r²SCAN0", "as_run": ["The DFT code strained the relaxed crystal in r²SCAN0. Its stresses are corrected for a coarse k-mesh by runs of r²SCAN."], "in_general": "The crystal is strained slightly along each independent direction, in the hybrid that relaxed it and its own magnetic order. Each cell's atoms are relaxed on a coarse k-mesh, and r²SCAN's change of stress on a fine one corrects for that, except in a magnetic or correlated insulator, or where a strain nearly closes r²SCAN's gap. The moduli are Hill's means at 0 K. The DFT code relaxes the crystal and each strained cell's atoms, and gives the stresses. Our own scripts combine them and fit the constants."}, "notes": ["The DFT code strained the relaxed crystal in r²SCAN0. Its stresses are corrected for a coarse k-mesh by runs of r²SCAN."], "structure": {"cell": {"a": 6.01, "c": 10.925}, "sites": [["Ag", "4a", 0, 0, 0], ["Ga", "4b", 0, 0, 0.5], ["Se", "8d", 0.2856, 0.25, 0.125]], "relaxed_in": "r²SCAN0", "starting_structure": "a measured one from the Crystallography Open Database"}, "values": {"bulk_modulus_in_GPa": 59, "shear_modulus_in_GPa": 19, "Young's_modulus_in_GPa": 51}, "notes_on_the_results": {"notes": ["Elastic constants in GPa (atoms relaxed under strains of about 1%, x along a and y in the plane of a and b): C₁₁ = 79.8, C₁₂ = 50.5, C₁₃ = 51.5, C₃₃ = 70.0, C₄₄ = 23.8, C₆₆ = 28.0.", "A polycrystal, by Hill's mean: bulk modulus 59.5 GPa, shear modulus 19.0 GPa, Young's modulus 51.4 GPa, Poisson's ratio 0.36.", "Held at the hybrid's lattice and not its own, and with its atoms relaxed, r²SCAN gives a bulk modulus of 59.6 GPa and a shear modulus of 16.4 GPa."]}, "run_times": {"this_calculation": ["r²SCAN relaxation in a fixed cell for the elastic constants (8 atoms, 245 k-points, 3 steps): 39 s on 4 vCPUs (AMD EPYC).", "r²SCAN relaxation in a fixed cell for the elastic constants, 4 runs (8 atoms, 245 k-points): from 22 s (4 steps) to 73 s (8 steps) on 16 vCPUs (AMD EPYC), summing to 2.9 min.", "r²SCAN0 relaxation in a fixed cell for the elastic constants, 4 runs (8 atoms, 75 k-points): from 2.8 min (2 steps) to 9.6 min (6 steps) on 16 vCPUs, summing to 25 min.", "r²SCAN single point for the elastic constants, 8 runs (8 atoms): from 9 s (75 k-points) to 27 s (245 k-points) on 4 vCPUs (AMD EPYC), summing to 2.2 min.", "Together these used 7.6 vCPU-hours."]}}